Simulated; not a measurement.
{"formula": "IrAu3Zn4", "space_group": "P4/mmm", "property": "Mössbauer parameters", "of": {"nucleus": "193Ir"}, "method": {"name": "r²SCAN", "program": "dft", "known_error": "These runs use's own PAW data, which differ from the ground state's."}, "notes": ["Spin–orbit coupling is left out, which can move the gradients at and beside Ir and Au. In our tests it moved some heavy elements' by next to nothing, and Bi's in Bi₂Se₃ by over half."], "structure": {"cell": {"a": 3.089, "c": 12.617}, "sites": [["Ir", "1a", 0, 0, 0], ["Au", "1b", 0, 0, 0.5], ["Au", "2g", 0, 0, 0.2415], ["Zn", "2h", 0.5, 0.5, 0.1121], ["Zn", "2h", 0.5, 0.5, 0.3712]], "relaxed_in": "r²SCAN", "starting_structure": "a calculated one from the Alexandria database"}, "values": {"sites": {"Ir": {"isomer_shift_mm_per_s": -1.25, "quadrupole_splitting_mm_per_s": 0.98, "Vzz_1e21_V_per_m2": 6.37, "asymmetry": 0, "Vzz_axis": "along c"}}}, "ground_state": {"method": "r²SCAN", "program": "dft", "energy_above_hull_meV_per_atom": 14, "magnetic_order": "none"}, "notes_on_the_results": {"notes": ["The parameters are for atoms at rest. Velocities are for the γ ray of 73 keV. The splitting has the sign of eQVzz, for the ground level's tabulated quadrupole moment Q of +751 mb (Stone, IAEA, INDC(NDS)-0833, 2021).", "By Löwdin's projections in the DFT code, Ir's d orbitals hold 8.54 electrons, and dxy + dx²−y² − (dxz + dyz)/2 − dz² is −0.08, with z along the axis of Vzz. These counts move charge from anions to cations, so they compare only between sites with like neighbours, and to about 0.03 electron. A positive imbalance makes Vzz more positive, but uneven p orbitals, which aren't counted, often outweigh it.", "The isomer shift is against Ir metal, from the density at the nucleus by a straight line that is fitted to the measured shifts of 7 sites. So few sites make the known error itself unsure, and five of them are complex ions, which we calculated in salts of our own choice."]}, "run_times": {"this_property": ["r²SCAN single point with electric field gradients (8 atoms, 3,380 k-points): 1.9 min on 4 vCPUs (Intel Xeon).", "r²SCAN single point with electric field gradients on a coarser k-mesh as a check (8 atoms, 1,536 k-points): 32 s on 4 vCPUs (Intel Xeon).", "r²SCAN single point (8 atoms, 726 k-points): 21 s on 4 vCPUs (AMD EPYC).", "Together these used 11 vCPU-minutes."]}}